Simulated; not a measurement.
{"formula": "Bi2CuZrS5", "space_group": "Cmc2_1", "property": "orbital make-up of the electronic states", "method": {"name": "r²SCAN+rVV10, with Löwdin's projections of the states", "program": "our DFT code", "known_error": "In our tests on 61 crystals, our DFT code and VASP agreed within 0.05 eV on a centre and 1 point on a share nine times in ten, but another choice of orbitals often changes a share by 10 to 60% of itself, and typically moves a centre by 0.1 eV, or by 0.3 for an early metal's d and 0.7 for a metal's p."}, "notes": ["Our DFT code projects the states on free atoms' orbitals, made orthogonal by Löwdin's method, and our own script averages over energy, so counts and shares are approximate.", "A shell's centre is the mean energy of the middle 80% of its filled states, over all its element's atoms, and its marks are the means around their 10% and 90% points. Its count includes its share of the bonds, so a formally empty shell has one too.", "Energies are from the Fermi level, and states are counted down to −12 eV, or −17 for Bi 6s, Bi 6p, Zr 4d and S 3p. A shell may have gaps between its marks, so its centre is a mean and needn't be a level. Weight in a distant band can pull a mark far out, and the centre too.", "Densities of states are of both spins, and are converged to about 5%, except beside narrow peaks and in dips. Those at the Fermi level are averaged over about 0.1 eV, so beside a steep edge they take in its tail.", "The rest of the states lies in shells that aren't named, such as most elements' outer s, or in no orbital, as between the atoms. Most metals' empty p shells aren't projected on, so their neighbours' counts and shares take in part of that weight.", "These states are calculated without spin–orbit coupling, which would split Bi 6p."], "values": {"filled_shells": {"Bi 6s": {"electrons_per_atom": 1.9, "centre_eV": -11.44, "lower_mark_eV": -14.9, "upper_mark_eV": -5.7}, "Bi 6p": {"electrons_per_atom": 2.3, "centre_eV": null, "lower_mark_eV": null, "upper_mark_eV": -0.7}, "Cu 3d": {"electrons_per_atom": 9.6, "centre_eV": -3.15, "lower_mark_eV": -4.8, "upper_mark_eV": -1.7}, "Zr 4d": {"electrons_per_atom": 2.7, "centre_eV": null, "lower_mark_eV": null, "upper_mark_eV": -1.9}, "S 3p": {"electrons_per_atom": 4.7, "centre_eV": -4.1, "lower_mark_eV": -6.2, "upper_mark_eV": -2.0}}, "states_at_the_fermi_level_per_eV_per_atom": 0.23, "mean_states_per_eV_per_atom_in_ranges_from_the_fermi_level": {"−1.5 to 0 eV": 0.18, "−0.3 to 0 eV": 0.17, "0 to 0.3 eV": 0.44, "0 to 1.5 eV": 0.54}, "shares_at_the_fermi_level_percent": {"Bi 6p": 56, "S 3p": 17, "Zr 4d": 16, "Cu 3d": 2, "Bi 6s": 1, "the rest": 8}, "states_at_the_fermi_level_per_eV_per_atom_of_its_element": {"Bi 6s": 0.006, "Bi 6p": 0.59, "Cu 3d": 0.039, "Zr 4d": 0.34, "S 3p": 0.073}}, "structure": {"cell": {"a": 3.686, "b": 16.556, "c": 12.742}, "sites": [["Bi", "4a", 0, 0.1124, 0], ["Bi", "4a", 0, 0.1222, 0.3387], ["Cu", "4a", 0, 0.4376, 0.2126], ["Zr", "4a", 0, 0.1869, 0.6339], ["S", "4a", 0, 0.0395, 0.6095], ["S", "4a", 0, 0.2812, 0.9924], ["S", "4a", 0, 0.3069, 0.2711], ["S", "4a", 0, 0.3527, 0.6531], ["S", "4a", 0, 0.4919, 0.8663]], "relaxed_in": "r²SCAN+rVV10", "starting_structure": "a calculated one from the Alexandria database"}, "ground_state": {"method": "r²SCAN+rVV10", "program": "our DFT code", "energy_above_hull_meV_per_atom": 65, "magnetic_order": "none"}, "notes_on_the_results": {"notes": ["Part of Bi 6p lies far down, among the s bands, which pull its lower mark down to −12.2 eV, and can pull its centre too, which comes out at −4.94 eV, so neither is given as a value.", "Part of Zr 4d lies far down, among the s bands, which pull its lower mark down to −11.2 eV, and can pull its centre too, which comes out at −4.59 eV, so neither is given as a value.", "Within 1.5 eV of the Fermi level the density of states, per eV and atom and averaged over about 0.1 eV, is highest (0.82) at +1.20 eV. Within 1.5 eV of the Fermi level it is lowest (0.028) at −0.85 eV."]}, "run_times": {"this_property": ["Our DFT code, r²SCAN+rVV10 single point with density of states (18 atoms, 300 k-points, 1,944-point k-mesh for the density of states): 3.2 min on 16 vCPUs (AMD EPYC)."]}}